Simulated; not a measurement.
{"formula": "RbMnO2", "space_group": "P-1", "property": "band gap", "method": {"name": "HSE06, without phonons or spin–orbit coupling", "program": "dft", "known_error": "In our tests on 44 magnetic insulators of 3d metals, HSE06 missed the measured gap, mostly an edge of absorption, by 0.7 eV on average, and was usually too wide."}, "notes": ["Whether the gap is direct is judged in the zone of the magnetic cell, which is twice as large as the crystal's primitive cell and folds its bands.", "Excitations within a partly filled d shell can absorb light far below this gap.", "The remaining notes are on the crystal's structure and ground state.", "r²SCAN+U can choose the wrong magnetic order, or give one to a crystal that really has none."], "structure": {"cell": {"a": 6.564, "b": 7.725, "c": 8.498, "alpha": 77.54, "beta": 88.49, "gamma": 78.83}, "sites": [["Rb", "2i", 0.0191, 0.457, 0.2673], ["Rb", "2i", 0.1535, 0.1113, 0.6185], ["Rb", "2i", 0.1724, 0.1291, 0.0288], ["Mn", "2i", 0.4016, 0.6729, 0.0487], ["Mn", "2i", 0.404, 0.6764, 0.3816], ["Mn", "2i", 0.4156, 0.6777, 0.7144], ["O", "2i", 0.2128, 0.763, 0.2007], ["O", "2i", 0.2277, 0.7686, 0.5365], ["O", "2i", 0.2284, 0.7772, 0.8626], ["O", "2i", 0.3888, 0.3807, 0.4464], ["O", "2i", 0.3897, 0.382, 0.1075], ["O", "2i", 0.3968, 0.3734, 0.7794]], "relaxed_in": "r²SCAN+U (U = 1.7 eV on Mn)", "starting_structure": "a calculated one from the Materials Project"}, "values": {"band_gap_eV": 3.76, "gap_type": "indirect", "least_direct_gap_eV": 3.8, "sizes_of_the_largest_moments_within_atomic_spheres_μB": {"Mn": 3.24}}, "ground_state": {"method": "r²SCAN+U", "program": "dft", "energy_above_hull_meV_per_atom": 0, "band_gap_eV": 2.74, "magnetic_order": "antiferromagnetic"}, "run_times": {"this_property": ["HSE06 single point with band energies (48 atoms, 12 k-points, bands at 9 k-points, spin-polarised): 2.5 min on 32 vCPUs (AMD EPYC)."]}}